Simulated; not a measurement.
{"series": "H₂ molecules in amorphous In–Ga–Zn oxide (In:Ga:Zn = 1:2:1)", "what_changes": "the site", "about": "These values are gathered from the members' own records, and the series may have further members that aren't given here. A pair of members is compared in the methods that have both. The methods disagree on it if two put it in opposite orders, each by more than any stated margin, and it's otherwise too close to tell if one is within that margin. Signs are counted likewise. A percentage is null where the mean size is within the margin. Agreement between methods doesn't show that they're right.", "quantities": [{"quantity": "the formation energy at charge 0, where H₂ stays whole, in eV", "methods_and_checks": ["Plane-wave PAW DFT, in periodic amorphous cells of about 72 metal atoms that a learned potential quenched and r²SCAN relaxed. r²SCAN found the structures, and the hybrids are single points there. DD-PBE0 has 1/ε∞ of exact exchange, and HISS is a double range-separated hybrid. \"HSE06, relaxed\" is no single point, but has each structure converged again in HSE06. At each charge DFT relaxed starting structures about the site, and for a full shell that stayed there a learned potential proposed more. The lowest form at the site was taken, which needn't be the lowest in the cell. Where hops were searched, it then settled, step by step, into any lower minimum that it reaches with its electrons kept, either over less than 0.2 eV or, if that minimum is no hop away, by a way no higher than its lowest hop. Values are for the settled form unless they say otherwise. Only intact H₂ was searched, and a split pair may lie lower. Its turning is treated as a harmonic vibration, which is crude in a wide void. A formation energy has the Fermi level at the conduction edge, counts O from ½O₂ and H from ½H₂ at rest, and has Kumagai and Oba's correction for a charge's images. A level (q/q′) is the Fermi level at which those charges tie. Levels are counted from the same method's conduction edge in the perfect cell, with its atoms at rest, so a negative one is in the gap and a positive one in the band. A site that has no such form, as one that traps nothing, has no value. From each method's conduction edge, 29 levels lay on average 0.57 eV higher in r²SCAN than in the RPA with G₀W₀'s edge, and 0.40 higher in HSE06 (19 and 14% of G₀W₀'s gap). DD-PBE0's and HISS's differed from the RPA's by 2 and 5% of it (root mean squares), though their gaps are 17% wider. In a larger sample r²SCAN's offset from the RPA was about 60% greater in Ga₂O₃ than in In-rich films, and HSE06's 35% (from seven and eight levels), so both probably understate a fall in levels with Ga. Shallow forms may ionise in a larger cell, and are commonest in films with little Ga. We found no measured energy of H₂ in such a film, so that is unchecked. In crystalline ZnO, r²SCAN's harmonic H–H stretch was 1.4% under the one that measured lines imply."], "members": [{"member": "cell 1, site 104", "r²SCAN": 0.17, "HSE06": 0.27, "DD-PBE0": 0.26, "HISS": 0.21, "HSE06, relaxed": 0.27}, {"member": "cell 2, site 126", "r²SCAN": 0.09, "HSE06": 0.21, "DD-PBE0": 0.2, "HISS": 0.16, "HSE06, relaxed": 0.2}, {"member": "cell 3, site 139", "r²SCAN": 0.3, "HSE06": 0.39, "DD-PBE0": 0.36, "HISS": 0.29, "HSE06, relaxed": 0.4}, {"member": "cell 4, site 139", "r²SCAN": 0.0, "HSE06": 0.12, "DD-PBE0": 0.1, "HISS": 0.06, "HSE06, relaxed": 0.11}, {"member": "cell 5, site 112", "r²SCAN": 0.05, "HSE06": 0.15, "DD-PBE0": 0.13, "HISS": 0.1, "HSE06, relaxed": 0.16}, {"member": "cell 6, site 122", "r²SCAN": 0.01, "HSE06": 0.11, "DD-PBE0": 0.1, "HISS": 0.05, "HSE06, relaxed": 0.11}, {"member": "cell 7, site 85", "r²SCAN": 0.17, "HSE06": 0.28, "DD-PBE0": 0.26, "HISS": 0.22, "HSE06, relaxed": 0.28}, {"member": "cell 8, site 106", "r²SCAN": 0.04, "HSE06": 0.13, "DD-PBE0": 0.12, "HISS": 0.09, "HSE06, relaxed": 0.14}], "agreement": {"margin": 0.05, "all methods": {"on_each_member's_sign": {"agree": 4, "disagree": 0, "too_close_to_tell": 4}, "on_each_pair's_order": {"agree": 18, "disagree": 0, "too_close_to_tell": 10}}, "HSE06 against r²SCAN": {"on_each_member's_sign": {"agree": 4, "disagree": 0, "too_close_to_tell": 4}, "on_each_pair's_order": {"agree": 19, "disagree": 0, "too_close_to_tell": 9}, "mean_difference": 0.104, "mean_absolute_difference_as_percent_of_the_mean_size": 100.0, "mean_absolute_difference_in_changes_between_members_as_percent_of_their_mean_size": 11.7}, "DD-PBE0 against r²SCAN": {"on_each_member's_sign": {"agree": 4, "disagree": 0, "too_close_to_tell": 4}, "on_each_pair's_order": {"agree": 19, "disagree": 0, "too_close_to_tell": 9}, "mean_difference": 0.0875, "mean_absolute_difference_as_percent_of_the_mean_size": 84.3, "mean_absolute_difference_in_changes_between_members_as_percent_of_their_mean_size": 14.4}, "HISS against r²SCAN": {"on_each_member's_sign": {"agree": 4, "disagree": 0, "too_close_to_tell": 4}, "on_each_pair's_order": {"agree": 18, "disagree": 0, "too_close_to_tell": 10}, "mean_difference": 0.0437, "mean_absolute_difference_as_percent_of_the_mean_size": 44.6, "mean_absolute_difference_in_changes_between_members_as_percent_of_their_mean_size": 20.7}, "HSE06, relaxed against r²SCAN": {"on_each_member's_sign": {"agree": 4, "disagree": 0, "too_close_to_tell": 4}, "on_each_pair's_order": {"agree": 19, "disagree": 0, "too_close_to_tell": 9}, "mean_difference": 0.105, "mean_absolute_difference_as_percent_of_the_mean_size": 101.2, "mean_absolute_difference_in_changes_between_members_as_percent_of_their_mean_size": 4.8}}}, {"quantity": "the barrier of the lowest hop found at charge 0 (from H₂ to one H on metal and a hydroxyl), in eV", "methods_and_checks": ["Plane-wave PAW DFT, in periodic amorphous cells of about 72 metal atoms that a learned potential quenched and r²SCAN relaxed. r²SCAN found the structures, and the hybrids are single points there. DD-PBE0 has 1/ε∞ of exact exchange, and HISS is a double range-separated hybrid. \"HSE06, relaxed\" is no single point, but has each structure converged again in HSE06. At each charge DFT relaxed starting structures about the site, and for a full shell that stayed there a learned potential proposed more. The lowest form at the site was taken, which needn't be the lowest in the cell. Where hops were searched, it then settled, step by step, into any lower minimum that it reaches with its electrons kept, either over less than 0.2 eV or, if that minimum is no hop away, by a way no higher than its lowest hop. Values are for the settled form unless they say otherwise. Only intact H₂ was searched, and a split pair may lie lower. Its turning is treated as a harmonic vibration, which is crude in a wide void. A hop moves an O or H by over 1.5 Å to another site, or changes what an H is bonded to. It keeps any trapped electrons at every minimum and saddle on its way, and in r²SCAN has a barrier back of at least 0.15 eV. Its barrier is r²SCAN's highest saddle over the start, with no zero-point energy or correction for images. Where it has several, those within 0.1 eV of that one were tested too, and some lower ones, as where its prefactor is large. Its rate adds the waiting time over any of them that lengthens the wait by a quarter or more in some method. An untested one may still be the slowest. A rate is along that one way, and counts no time in any minimum but the start. A hop's end may fall further. A single hop may be undone, so these aren't the activation energies of diffusion. A hop is a site's lowest of its sort in r²SCAN, even where the defect would sooner ionise. A site has no value where none of that sort was converged, and may have none where its search suggests a lower one, so those that have one needn't be typical. Nor has it one in a method in which the hop is shallow, with a filled level at its start or a counted saddle over the conduction edge or within 0.3 eV of it. Against the RPA at the same structures, 36 barriers of defects with H were on average 12% lower in r²SCAN, and 7 to 8% in HSE06 and DD-PBE0, while HISS's scattered by 12%. For 24 of bare vacancies, the root mean square difference was 5% in HSE06 and DD-PBE0, 10% in r²SCAN and 14% in HISS. Converged again in cells eight times as large, in r²SCAN at the lower cutoff, 61 barriers moved by 0.10 eV (root mean square; 12% of their mean), and most where the defect rearranges the film widely. Nine more had saddles whose filled level lay over r²SCAN's conduction edge or within 0.3 eV of it, and at least four of those ionised. Even with their electrons kept at the defect, the nine fell by 25% on average (17% in HSE06 at those structures), and two by over 75%. We found no measured barrier or rate that is known to be this defect's, so these values are unchecked. Models of films' anneals and transistors' drift that were built on like calculations have missed their tests against measurements."], "members": [{"member": "cell 1, site 104", "r²SCAN": 0.64, "HSE06": 0.69, "DD-PBE0": 0.72, "HISS": 0.87, "HSE06, relaxed": 0.69}, {"member": "cell 2, site 126", "r²SCAN": 0.59, "HSE06": 0.6, "DD-PBE0": 0.61, "HISS": 0.68, "HSE06, relaxed": 0.61}, {"member": "cell 4, site 139", "r²SCAN": 0.94, "HSE06": 0.93, "DD-PBE0": 0.93, "HISS": 0.94, "HSE06, relaxed": 0.94}, {"member": "cell 5, site 112", "r²SCAN": 0.27, "HSE06": 0.22, "DD-PBE0": 0.19, "HISS": 0.13, "HSE06, relaxed": 0.22}, {"member": "cell 6, site 122", "r²SCAN": 0.55, "HSE06": 0.55, "DD-PBE0": 0.55, "HISS": 0.58, "HSE06, relaxed": 0.55}, {"member": "cell 7, site 85", "r²SCAN": 0.31, "HSE06": 0.31, "DD-PBE0": 0.33, "HISS": 0.39, "HSE06, relaxed": 0.32}, {"member": "cell 8, site 106", "r²SCAN": 0.52, "HSE06": 0.61, "DD-PBE0": 0.64, "HISS": 0.78, "HSE06, relaxed": 0.61}], "agreement": {"margin": 0.05, "all methods": {"on_each_member's_sign": {"agree": 7, "disagree": 0}, "on_each_pair's_order": {"agree": 16, "disagree": 1, "too_close_to_tell": 4}}, "HSE06 against r²SCAN": {"on_each_member's_sign": {"agree": 7, "disagree": 0}, "on_each_pair's_order": {"agree": 16, "disagree": 0, "too_close_to_tell": 5}, "mean_difference": 0.0129, "mean_absolute_difference_as_percent_of_the_mean_size": 5.5, "mean_absolute_difference_in_changes_between_members_as_percent_of_their_mean_size": 20.1}, "DD-PBE0 against r²SCAN": {"on_each_member's_sign": {"agree": 7, "disagree": 0}, "on_each_pair's_order": {"agree": 16, "disagree": 0, "too_close_to_tell": 5}, "mean_difference": 0.0214, "mean_absolute_difference_as_percent_of_the_mean_size": 8.6, "mean_absolute_difference_in_changes_between_members_as_percent_of_their_mean_size": 29.2}, "HISS against r²SCAN": {"on_each_member's_sign": {"agree": 7, "disagree": 0}, "on_each_pair's_order": {"agree": 16, "disagree": 1, "too_close_to_tell": 4}, "mean_difference": 0.0786, "mean_absolute_difference_as_percent_of_the_mean_size": 21.7, "mean_absolute_difference_in_changes_between_members_as_percent_of_their_mean_size": 62.8}, "HSE06, relaxed against r²SCAN": {"on_each_member's_sign": {"agree": 7, "disagree": 0}, "on_each_pair's_order": {"agree": 16, "disagree": 0, "too_close_to_tell": 5}, "mean_difference": 0.0171, "mean_absolute_difference_as_percent_of_the_mean_size": 5.8, "mean_absolute_difference_in_changes_between_members_as_percent_of_their_mean_size": 19.7}}}, {"quantity": "the barrier of the lowest hop found at charge 0 (H₂ moves to another place), in eV", "methods_and_checks": ["Plane-wave PAW DFT, in periodic amorphous cells of about 72 metal atoms that a learned potential quenched and r²SCAN relaxed. r²SCAN found the structures, and the hybrids are single points there. DD-PBE0 has 1/ε∞ of exact exchange, and HISS is a double range-separated hybrid. \"HSE06, relaxed\" is no single point, but has each structure converged again in HSE06. At each charge DFT relaxed starting structures about the site, and for a full shell that stayed there a learned potential proposed more. The lowest form at the site was taken, which needn't be the lowest in the cell. Where hops were searched, it then settled, step by step, into any lower minimum that it reaches with its electrons kept, either over less than 0.2 eV or, if that minimum is no hop away, by a way no higher than its lowest hop. Values are for the settled form unless they say otherwise. Only intact H₂ was searched, and a split pair may lie lower. Its turning is treated as a harmonic vibration, which is crude in a wide void. A hop moves an O or H by over 1.5 Å to another site, or changes what an H is bonded to. It keeps any trapped electrons at every minimum and saddle on its way, and in r²SCAN has a barrier back of at least 0.15 eV. Its barrier is r²SCAN's highest saddle over the start, with no zero-point energy or correction for images. Where it has several, those within 0.1 eV of that one were tested too, and some lower ones, as where its prefactor is large. Its rate adds the waiting time over any of them that lengthens the wait by a quarter or more in some method. An untested one may still be the slowest. A rate is along that one way, and counts no time in any minimum but the start. A hop's end may fall further. A single hop may be undone, so these aren't the activation energies of diffusion. A hop is a site's lowest of its sort in r²SCAN, even where the defect would sooner ionise. A site has no value where none of that sort was converged, and may have none where its search suggests a lower one, so those that have one needn't be typical. Nor has it one in a method in which the hop is shallow, with a filled level at its start or a counted saddle over the conduction edge or within 0.3 eV of it. Against the RPA at the same structures, 36 barriers of defects with H were on average 12% lower in r²SCAN, and 7 to 8% in HSE06 and DD-PBE0, while HISS's scattered by 12%. For 24 of bare vacancies, the root mean square difference was 5% in HSE06 and DD-PBE0, 10% in r²SCAN and 14% in HISS. Converged again in cells eight times as large, in r²SCAN at the lower cutoff, 61 barriers moved by 0.10 eV (root mean square; 12% of their mean), and most where the defect rearranges the film widely. Nine more had saddles whose filled level lay over r²SCAN's conduction edge or within 0.3 eV of it, and at least four of those ionised. Even with their electrons kept at the defect, the nine fell by 25% on average (17% in HSE06 at those structures), and two by over 75%. We found no measured barrier or rate that is known to be this defect's, so these values are unchecked. Models of films' anneals and transistors' drift that were built on like calculations have missed their tests against measurements."], "members": [{"member": "cell 1, site 104", "r²SCAN": 0.96, "HSE06": 0.96, "DD-PBE0": 0.96, "HISS": 1.0, "HSE06, relaxed": 0.95}, {"member": "cell 2, site 126", "r²SCAN": 1.37, "HSE06": 1.38, "DD-PBE0": 1.39, "HISS": 1.48, "HSE06, relaxed": 1.38}, {"member": "cell 4, site 139", "r²SCAN": 0.85, "HSE06": 0.85, "DD-PBE0": 0.85, "HISS": 0.87, "HSE06, relaxed": 0.86}, {"member": "cell 5, site 112", "r²SCAN": 0.51, "HSE06": 0.48, "DD-PBE0": 0.46, "HISS": 0.43, "HSE06, relaxed": 0.48}, {"member": "cell 6, site 122", "r²SCAN": 0.99, "HSE06": 0.97, "DD-PBE0": 0.96, "HISS": 0.97, "HSE06, relaxed": 0.97}, {"member": "cell 7, site 85", "r²SCAN": 0.41, "HSE06": 0.4, "DD-PBE0": 0.39, "HISS": 0.37, "HSE06, relaxed": 0.39}, {"member": "cell 8, site 106", "r²SCAN": 1.64, "HSE06": 1.64, "DD-PBE0": 1.64, "HISS": 1.71, "HSE06, relaxed": 1.61}], "agreement": {"margin": 0.05, "all methods": {"on_each_member's_sign": {"agree": 7, "disagree": 0}, "on_each_pair's_order": {"agree": 20, "disagree": 0, "too_close_to_tell": 1}}, "HSE06 against r²SCAN": {"on_each_member's_sign": {"agree": 7, "disagree": 0}, "on_each_pair's_order": {"agree": 20, "disagree": 0, "too_close_to_tell": 1}, "mean_difference": -0.00714, "mean_absolute_difference_as_percent_of_the_mean_size": 1.0, "mean_absolute_difference_in_changes_between_members_as_percent_of_their_mean_size": 3.1}, "DD-PBE0 against r²SCAN": {"on_each_member's_sign": {"agree": 7, "disagree": 0}, "on_each_pair's_order": {"agree": 20, "disagree": 0, "too_close_to_tell": 1}, "mean_difference": -0.0114, "mean_absolute_difference_as_percent_of_the_mean_size": 1.8, "mean_absolute_difference_in_changes_between_members_as_percent_of_their_mean_size": 5.2}, "HISS against r²SCAN": {"on_each_member's_sign": {"agree": 7, "disagree": 0}, "on_each_pair's_order": {"agree": 20, "disagree": 0, "too_close_to_tell": 1}, "mean_difference": 0.0143, "mean_absolute_difference_as_percent_of_the_mean_size": 5.6, "mean_absolute_difference_in_changes_between_members_as_percent_of_their_mean_size": 15.3}, "HSE06, relaxed against r²SCAN": {"on_each_member's_sign": {"agree": 7, "disagree": 0}, "on_each_pair's_order": {"agree": 20, "disagree": 0, "too_close_to_tell": 1}, "mean_difference": -0.0129, "mean_absolute_difference_as_percent_of_the_mean_size": 1.9, "mean_absolute_difference_in_changes_between_members_as_percent_of_their_mean_size": 3.8}}}]}